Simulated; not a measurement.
{"formula": "Na2(OH)I", "space_group": "P2_1/m", "property": "effective masses", "method": {"name": "r²SCAN without spin–orbit coupling or phonons, as the bare bands' conductivity masses, averaged over each edge's carriers at 300 K", "program": "The DFT code and BoltzTraP2 26.3.1", "known_error": "In our tests against HSE06 with spin–orbit coupling, r²SCAN's mean masses were 8% off for the electrons of 12 semiconductors and 13% off for the holes of nine, which were mostly too light."}, "notes": ["A carrier's mass is the harmonic mean over directions.", "The distance to the next band is the least at one k-point, among the states within 0.1 eV of the edge.", "Spin–orbit coupling on its heavy atoms can change the masses markedly.", "The remaining notes are on the crystal's structure and ground state.", "The gap in r²SCAN is typically 20 to 30% too narrow, by our tests."], "values": {"electron_mass_mₑ": 0.35, "electron_masses_by_direction_mₑ": {"at 2° from c": 0.33, "at 2° from the normal to the bc plane": 0.34, "along b": 0.39}, "electron_density_of_states_mass_mₑ": 0.34, "effective_density_of_conduction_states_at_300_K_per_cm3": 5.1e+18, "conduction_bottom_at": "Γ", "distance_to_the_next_conduction_band_eV": 1.69, "hole_mass_mₑ": 0.73, "hole_masses_by_direction_mₑ": {"along b": 0.26, "at 4° from the normal to the bc plane": 7.2, "at 4° from c": 14}, "hole_density_of_states_mass_mₑ": 2.3, "effective_density_of_valence_states_at_300_K_per_cm3": 8.9e+19, "valence_top_at": "Γ", "distance_to_the_next_valence_band_eV": 0.03}, "structure": {"cell": {"a": 6.59, "b": 3.919, "c": 7.857, "beta": 108.14}, "sites": [["Na", "2e", 0.1811, 0.25, 0.4743], ["Na", "2e", 0.1862, 0.25, 0.8593], ["O", "2e", 0.8305, 0.25, 0.3333], ["H", "2e", 0.6765, 0.25, 0.2958], ["I", "2e", 0.6796, 0.25, 0.7975]], "relaxed_in": "r²SCAN", "starting_structure": "a calculated one, made by putting other elements into a structure from the Materials Project or the Crystallography Open Database and relaxing it with the learned potential PET-OMat"}, "ground_state": {"method": "r²SCAN", "program": "dft", "energy_above_hull_meV_per_atom": 11, "magnetic_order": "none"}, "run_times": {"this_property": ["r²SCAN single point with band energies, 2 runs (10 atoms, 50 k-points): 5 s (bands at 5 k-points) and 11 s (bands at 84 k-points) on 4 vCPUs (Intel Xeon).", "r²SCAN single point with band energies, 4 runs (10 atoms, 50 k-points): from 9 s (bands at 258 k-points) to 14 s (bands at 320 k-points) on 16 vCPUs (Intel Xeon), summing to 49 s.", "BoltzTraP2, band interpolation and Boltzmann transport (10 atoms, 3 bands, 505 irreducible k-points): 24 s on 4 vCPUs (Intel Xeon).", "Together these used 16 vCPU-minutes."]}}